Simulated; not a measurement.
{"formula": "HfFeH3", "space_group": "Cmcm", "property": "relaxed structure and formation energy", "method": {"name": "r²SCAN", "program": "dft", "known_error": "On compounds other than oxides and halides in our tests, it missed measured formation enthalpies by 0.06 eV per atom and volumes by 1.6% on average. Its competing phases and elements may have used any of our builds. Put on one zero, their energies agreed within 0.13 meV per atom in nine of ten, but about one magnetic run in fifty ended in another state."}, "notes": ["A learned potential took the relaxation's first steps, and DFT finished it. No distortion of lower symmetry was looked for, except any that an order of spins or orbitals brings, so the crystal may be unstable against one.", "The values with spin–orbit coupling rest on a further run, with no atom moved and the spins started along c. All the others leave it out.", "The hull is built from a list of measured and predicted phases of these elements, in the same method. Most of those were relaxed by a learned potential and then loosely by DFT, which in a few left the potential's cell as it was.", "In our tests the cohesive energies of 22 transition metals missed by 0.4 eV per atom on average, and a compound carries its elements' errors in proportion.", "The formation energy leaves out zero-point energy, which matters with so much hydrogen.", "A label such as H1 counts that element's sites, in the structure's order.", "Our list of phases has no other structure of this formula, so none was compared.", "Its gap is called direct or indirect in the zone of the magnetic cell, which is twice as large as the crystal's primitive cell and folds its bands.", "r²SCAN can choose the wrong magnetic order, or give one to a crystal that really has none.", "r²SCAN puts the magnetic metals Cr, Fe and Co too low in energy beside many of their compounds, so this crystal's energy above the hull may be too high."], "caution": "Some of these results are doubtful; see the notes after them.", "values": {"formation_energy_eV_per_atom": -0.324, "energy_above_hull_meV_per_atom": 34, "cohesive_energy_eV_per_atom": 3.93, "band_gap_eV": 0.16, "gap_is_direct": false, "least_direct_gap_eV": 0.52, "density_g_per_cm3": 10.16, "volume_Å3_per_atom": 7.76, "magnetic_order": "antiferromagnetic", "kind_of_order_is_decided_in_this_method": true, "net_moment_μB_per_formula_unit": 0.0, "formation_energy_with_spin_orbit_eV_per_atom": -0.323, "band_gap_with_spin_orbit_eV": 0.16, "dimensions_of_bonding": 3, "is_polar": false, "nearest_neighbours_Å": {"Fe–H": 1.58, "Hf–H": 2.14}, "neighbours": {"Hf": "9 H (4 at 2.14, 1 at 2.15 and 4 at 2.20 Å) and 7 Fe (2 at 2.77, 4 at 2.80 and 1 at 3.01 Å)", "Fe": "4 H (2 at 1.58 and 2 at 1.74 Å), 2 Fe at 2.75 Å and 7 Hf (2 at 2.77, 4 at 2.80 and 1 at 3.01 Å)", "H1": "2 Fe at 1.74 Å (180° apart) and 3 Hf (1 at 2.15 and 2 at 2.20 Å)", "H2": "1 Fe at 1.58 Å and 3 Hf (2 at 2.14 and 1 at 2.20 Å)"}, "shortest_distances_of_other_pairs_Å": {"Hf–Hf": 3.37}, "lowest_mixture_of_other_formulas": [{"formula": "HfH2", "space_group": "I4/mmm", "share_of_atoms": 0.45, "formation_energy_eV_per_atom": -0.534, "structure_is_from": "the Materials Project"}, {"formula": "HfFeH6", "space_group": "F-43m", "share_of_atoms": 0.4, "formation_energy_eV_per_atom": -0.295, "structure_is_from": "our own calculations"}, {"formula": "Fe", "share_of_atoms": 0.15}], "energy_above_that_mixture_meV_per_atom": 34}, "structure": {"cell": {"a": 3.486, "b": 10.333, "c": 4.307}, "sites": [["Hf", "4c", 0, 0.1254, 0.25], ["Fe", "4c", 0, 0.417, 0.25], ["H", "4c", 0, 0.9176, 0.25], ["H", "8f", 0, 0.3087, 0.5081]], "relaxed_in": "r²SCAN", "before_relaxation": {"source": "a calculated one, made by putting other elements into a structure from the Materials Project or the Crystallography Open Database and relaxing it with the learned potential PET-OMat", "space_group": "Cmcm", "cell": {"a": 3.47, "b": 10.344, "c": 4.278}, "sites": [["Hf", "4c", 0, 0.1268, 0.25], ["Fe", "4c", 0, 0.4188, 0.25], ["H", "4c", 0, 0.9198, 0.25], ["H", "8f", 0, 0.308, 0.509]]}}, "notes_on_the_results": {"notes": ["Through its 9 H, Hf shares edges with 8 Hf and 5 Fe, and corners with 2 Hf and 2 Fe. Through its 4 H, Fe shares edges with 5 Hf, and corners with 2 Hf and 2 Fe (Fe–H–Fe 180°).", "The formation energy is relative to hcp Hf, ferromagnetic bcc Fe and H₂ molecules.", "The relaxed crystal is itself among the listed phases, one from Alexandria.", "Calculated moments can open a gap as narrow as this crystal's in one that is really a metal, as r²SCAN's do in TaSe₂, though a real gap may also be wider."]}, "run_times": {"relaxation_and_ground_state": ["r²SCAN single point, 8 runs (10 atoms): from 9 s (420 k-points, light settings) to 23 s (420 k-points, spin-polarised, light settings) on 4 vCPUs (Intel Xeon), summing to 2.3 min.", "r²SCAN single point, 18 runs (spin-polarised): from 7 s (10 atoms, 1,152 k-points) to 24 s (20 atoms, 192 k-points, light settings) on 16 vCPUs, summing to 3.8 min.", "r²SCAN relaxation, 8 runs (spin-polarised): from 11 s (10 atoms, 432 k-points, 9 steps) to 32 s (20 atoms, 252 k-points, 7 steps) on 16 vCPUs, summing to 2.5 min.", "r²SCAN single point with band energies, 3 runs (20 atoms, spin-polarised): from 6 s (72 k-points, bands at 17 k-points) to 30 s (240 k-points, bands at 229 k-points) on 16 vCPUs, summing to 47 s.", "r²SCAN+SOC single point with band energies (20 atoms, 72 k-points, bands at 17 k-points): 41 s on 16 vCPUs (AMD EPYC).", "Together these used 2.2 vCPU-hours."]}}